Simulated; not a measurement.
{"series": "XPS lines: the passivants of one O vacancy (at O106, a vacancy of O) in a stack of amorphous SiO₂ on amorphous InGaZnO₄ (model 2), by the passivant", "what_changes": "the passivant. The atom with the hole differs too, as each member says", "about": "These values are gathered from the members' own records, and the series may have further members that aren't given here. A pair of members is compared in the methods that have both. The methods disagree on it if two put it in opposite orders, each by more than any stated margin, and it's otherwise too close to tell if one is within that margin. Signs are counted likewise. A percentage is null where the mean size is within the margin. Agreement between methods doesn't show that they're right.", "quantities": [{"quantity": "the change that the defect makes in an atom's Zn 2p binding energy, in eV, with the defect in charge +5", "methods_and_checks": ["XPS binding energies by ΔSCF in VASP 6.6.1, with plane waves to 420 eV and PAW potentials, in the screened hybrid HSE06, the meta-GGA r²SCAN and the GGA PBEsol, each self-consistent. A binding energy is the total energy with one core electron taken from one atom, less the ground state's, with the atoms held. The valence electrons relax about the hole. The hole is spherical and has no spin, and the other core electrons are frozen, so there are no multiplets, spin–orbit splittings, satellites or widths. The structures were relaxed beforehand in our DFT code's HSE06. The runs have the one k-point (¼, ¼, ¼). The electron leaves the cell, and the hole's periodic images are removed by this study's own solution of Komsa and Pasquarello's model, with the layers' calculated optical permittivities. That leaves a lone hole at its nearest interface, with the thick layer on each side going on for ever, and with any layer of under 8.5 Å between them as it is. No layer has free carriers. The defect has the lowest form that a search found near its site, from starts that were built by rule or proposed by learned potentials. It's named as it was built, and its bonds show what it became. Only a few of the added and near atoms have a hole. Most near ones were picked for a bond to an added atom or for the largest change of their potential in our DFT code, so they aren't typical. Each charge has the spin that a search for lower electronic states found in our DFT code, and keeps it with the hole. Of the charges that stayed at the defect, those given are up to three that HSE06 has lowest as the Fermi level crosses the upper half of the gap of amorphous InGaZnO₄, with the one at its top, and the neutral one of a bare O vacancy. None under −4 was tried, and those over +4 only for some impurities and added protons. The defect's own images are removed by that model too, with static permittivities, and its cell is lined up with the clean stack at the far atoms. Each binding energy is calculated as a difference from the same line in a gas, and put on an absolute scale by the measured Zn 2p₃/₂ at 1029.1 eV in Zn (as given in J. Chem. Phys., 68, 696, 1978). A shift uses no measured value. The valence edge of amorphous InGaZnO₄ is its bulk's, at the layer's middle in the clean stack, in each functional's own bands, and a crystal's includes spin–orbit coupling. Its distance from this cell's last filled level is our DFT code's, with r²SCAN's for PBEsol. A measurement from the Fermi level is higher by that level's height over the edge. Against measurements, this study's HSE06 values (r²SCAN's at metals) were off on average by 0.32 eV (28.4%) in 55 shifts of atoms at interfaces or defects (with the right sign in 50 of the 51 of 0.3 eV or more), 0.33 eV (12.1%) in 16 shifts between layers (with the right sign in 16 of the 16 of 0.3 eV or more) and 0.42 eV (42% of a typical shift of 1 eV) in 38 lines counted from another element's or from a metal's Fermi level. Our marks are 25% with nine right signs in ten for each of the first two groups, and 0.5 eV for the third. By those, the first misses. Without GeO₂'s values, whose miss led us to change Ge's PAW file, the first group was 0.29 eV (26.6%) off, and the first misses. 49 more measured values have no calculated one. A measured peak's assignment to a bonding is itself often inferred, and some were measured on another shell, as Ga's and Ge's 3d. As a test of the frozen core, HSE06's shifts between gas molecules were set against all-electron ΔSCF in PySCF: Zn 2p was, on average over 2 shifts, 0.07 eV (5%) too small. Each value is one atom's, in one small model, and atoms of one bonding differ by a few tenths of an eV in a glass. The core is frozen but for the hole."], "members": [{"member": "a vacancy of O, with 2 N in place of 2 O beside it (built at O106, O202 and O127), 4.0 Å into the amorphous InGaZnO₄ from interface 1: Zn44, 4.5 Å from the defect's centre, with bonds to four O", "note": "With the defect in charge +5, the defect has rebonded, and left the site at which it was built; Zn44 lies 1.5 Å from its own site in the clean stack; 48 bonds beyond the defect's own atoms have formed or broken, so the changes include a rearrangement of the stack; the far atoms' levels scatter by up to 0.31 eV about the model of its charge (31% of a shift of 1 eV), so the correction and line-up that all its values share are less sure.", "HSE06": 1.8, "r²SCAN": 1.76}, {"member": "a vacancy of O, with N (built at O106), 2.8 Å into the amorphous InGaZnO₄ from interface 1: Zn44, 2.7 Å from the defect's centre, with bonds to four O", "note": "With the defect in charge +5, Ga19 lies 1.4 Å from its own site in the clean stack; O113 lies 2.9 Å from its own site in the clean stack; O113 has moved onto the site of O106; 39 bonds beyond the defect's own atoms have formed or broken, so the changes include a rearrangement of the stack; the far atoms' levels scatter by up to 0.34 eV about the model of its charge (34% of a shift of 1 eV), so the correction and line-up that all its values share are less sure. ", "HSE06": 1.91, "r²SCAN": 1.86}], "agreement": {"margin": 0.1, "r²SCAN against HSE06": {"on_each_member's_sign": {"agree": 2, "disagree": 0}, "on_each_pair's_order": {"agree": 0, "disagree": 0, "too_close_to_tell": 1}, "mean_difference": -0.045, "mean_absolute_difference_as_percent_of_the_mean_size": 2.4, "mean_absolute_difference_in_changes_between_members_as_percent_of_their_mean_size": 9.1}}}]}